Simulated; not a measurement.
{"formula": "ScAu2In", "space_group": "Fm-3m", "property": "surface energy and work function", "of": {"face": "(1 1 1)", "terminations": ["In, with Au at 0.97 Å beneath it as cut", "Au, with Sc at 0.97 Å beneath it as cut"]}, "method": {"name": "r²SCAN on a slab", "program": "dft", "known_error": "In our r²SCAN tests, work functions were 0.2 eV too low on average and up to 0.7 (37 faces of 16 crystals), and five elements' mean surface energies within 21% of measurement; compounds' are untested."}, "notes": ["The surface stress is rough: in our test on one face of a metal, it went from 0.8 to 1.9 N/m with the mesh and the thickness.", "The cut breaks 20.3 Au–In (2.92 Å), 15.3 Au–Au (3.37 Å), 15.3 Sc–In (3.37 Å) and 10.2 Sc–Au (2.92 Å) bonds per nm², for the two new faces together.", "The slab's two sides differ, so its energy and stress are their means, and any pair of numbers is in the order of the terminations.", "The slab is bare and stoichiometric. A learned potential (PET-OMat) chose its cut and starting positions, from which r²SCAN relaxed it, with its middle held. A reconstruction may have been missed, and no other thickness was tried.", "The values leave out spin–orbit coupling."], "caution": "Some of these results are doubtful; see the notes after them.", "structure": {"cell": {"a": 6.738}, "sites": [["Sc", "4a", 0, 0, 0], ["Au", "8c", 0.25, 0.25, 0.25], ["In", "4b", 0.5, 0.5, 0.5]], "relaxed_in": "r²SCAN", "starting_structure": "a measured one from the Crystallography Open Database", "slab": {"atoms": 16, "thickness_A": 15.6, "surface_cell": {"a": 4.76, "b": 4.76, "gamma": 120.0}}}, "values": {"mean_surface_energy_J_per_m2": 1.12, "work_function_eV": [4.38, 4.76], "mean_tensile_surface_stress_averaged_over_directions_N_per_m": 1.6, "outer_atoms_move_out_from_slab_middle_A": [{"In": -0.15}, {"Au": -0.27}]}, "ground_state": {"method": "r²SCAN", "program": "dft", "energy_above_hull_meV_per_atom": 17, "magnetic_order": "none"}, "notes_on_the_results": {"notes": ["Relaxing moves Au atoms by up to 1.8 Å, so the values are of a face that has rearranged, and may no longer end as it was cut.", "Another cut of this face gives 1.07 J/m²."]}, "run_times": {"this_property": ["The learned potential PET-OMat, first guess at the structure, which DFT may not use (4 atoms): 13 s on 4 vCPUs (Intel Xeon).", "The learned potential PET-OMat, screening and relaxations of candidate slabs, 3 runs (at most 112 atoms): from 31 s (1 face) to 82 s (8 faces) on 16 vCPUs, summing to 2.7 min.", "r²SCAN relaxation in a fixed cell (28 atoms, 48 k-points, cell with vacuum, 4 steps): 2.0 min on 4 vCPUs (Intel Xeon Platinum 8488C).", "r²SCAN relaxation in a fixed cell, 4 runs (cell with vacuum): from 18 s (16 atoms, 64 k-points, 5 steps) to 41 s (32 atoms, 40 k-points, 4 steps) on 16 vCPUs (AMD EPYC), summing to 1.9 min.", "r²SCAN single point, 4 runs: from 28 s (4 atoms, 2,448 k-points) to 82 s (28 atoms, 108 k-points, cell with vacuum) on 4 vCPUs (AMD EPYC), summing to 3.1 min.", "r²SCAN single point, 5 runs: from 21 s (16 atoms, 144 k-points, cell with vacuum) to 51 s (32 atoms, 84 k-points, cell with vacuum) on 16 vCPUs (AMD EPYC), summing to 2.8 min.", "Together these used 2.3 vCPU-hours.", "These runs were for 5 cuts of its faces together."]}}